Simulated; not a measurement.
{"formula": "MgAlO(PO4)", "space_group": "P2_1/c", "property": "Seebeck coefficient against doping and temperature", "of": {"carriers": "electrons"}, "method": {"name": "Boltzmann equation at a constant relaxation time, on HSE06's bands with spin–orbit coupling, as our own script fitted them to its levels and r²SCAN's", "program": "The DFT code and BoltzTraP2 26.3.1", "known_error": "In our only tests with gaps over 1 eV in r²SCAN, on three oxides and TiCoSb, whose gaps reach 2.2 eV, it fell short of all 14 measured coefficients, typically by a third. Our checks add no k-points between the lines that a note describes, so a value can occasionally be off by several times what they show, above all where many bands cross near an edge, as in a supercell."}, "notes": ["Each mass is that of one parabolic band with as many electrons and the same conductivity or Seebeck coefficient.", "The values without an axis are for grains of all orientations side by side. In so low a symmetry the axes are the conductivity's principal ones, which are found anew at each doping and temperature.", "While one sign of carrier conducts, the coefficient depends on how the relaxation time changes with energy, and not on its length. The second set of values has scattering in proportion to the density of states, which in doped crystals missed measurements by more, nearly always falling short, and sometimes had the wrong sign.", "The highest power factor is sought among the dopings of 10¹⁷ to 10²¹ per cm³ that give the coefficient the carriers' own sign, and leave the Fermi level within 0.5 eV of the gap.", "Doping only moves the Fermi level in the static crystal's bands, which is crude at 10²¹ per cm³. Phonon drag and polarons are left out, and whether the crystal can be so doped or so heated isn't calculated.", "The remaining notes are on the crystal's structure and ground state.", "The gap in r²SCAN is typically 20 to 30% too narrow, by our tests."], "structure": {"cell": {"a": 7.125, "b": 10.326, "c": 5.262, "beta": 90.31}, "sites": [["Mg", "4e", 0.0204, 0.1426, 0.0928], ["Al", "4e", 0.3597, 0.1705, 0.6758], ["P", "4e", 0.2208, 0.5936, 0.913], ["O", "4e", 0.0896, 0.685, 0.0598], ["O", "4e", 0.1164, 0.5397, 0.6797], ["O", "4e", 0.2712, 0.2099, 0.9727], ["O", "4e", 0.2781, 0.0166, 0.5916], ["O", "4e", 0.3957, 0.6672, 0.828]], "relaxed_in": "r²SCAN", "starting_structure": "a calculated one from the Materials Project"}, "values": {"net_doping_per_cm3": [1e+18, 1e+19, 1e+20, 1e+21], "seebeck_coefficient_microvolt_per_K": {"300 K": [-400, -209, -66, null], "600 K": [-490, -294, -121, null], "900 K": [-543, -346, -163, null]}, "seebeck_coefficient_with_scattering_by_density_of_states_microvolt_per_K": {"300 K": [-356, -170, -43, null], "600 K": [-444, -250, -86, null], "900 K": [-495, -299, -122, null]}, "seebeck_coefficient_by_axis_microvolt_per_K": {"best conducting": {"300 K": [null, null, -66, null], "600 K": [-490, -294, -121, null], "900 K": [-543, -346, -163, null]}, "second": {"300 K": [null, -210, -66, null], "600 K": [-490, -294, -121, null], "900 K": [-543, -346, -163, null]}, "third": {"300 K": [-400, -209, -66, null], "600 K": [-490, -294, -121, null], "900 K": [-543, -346, -163, null]}}, "conductivity_over_relaxation_time_1e18_per_ohm_m_s": {"300 K": [0.058, 0.57, 5.6, null], "600 K": [0.056, 0.56, 5.5, null], "900 K": [0.055, 0.55, 5.4, null]}, "conductivity_over_relaxation_time_by_axis_1e18_per_ohm_m_s": {"best conducting": {"300 K": [null, null, 5.6, null], "600 K": [0.057, 0.57, 5.5, null], "900 K": [0.056, 0.56, 5.4, null]}, "second": {"300 K": [null, 0.57, 5.6, null], "600 K": [0.056, 0.56, 5.5, null], "900 K": [0.055, 0.55, 5.4, null]}, "third": {"300 K": [0.057, 0.57, 5.5, null], "600 K": [0.056, 0.56, 5.4, null], "900 K": [0.055, 0.55, 5.3, null]}}, "fermi_level_above_the_conduction_band_bottom_eV": {"300 K": [-0.05, 0.01, 0.16, null], "600 K": [-0.17, -0.04, 0.14, null], "900 K": [-0.3, -0.11, 0.12, null]}, "conductivity_mass_in_electron_masses": {"300 K": [0.49, 0.49, 0.51, null], "600 K": [0.5, 0.5, 0.51, null], "900 K": [0.51, 0.51, 0.52, null]}, "seebeck_mass_in_electron_masses": {"300 K": [0.48, 0.48, 0.49, null], "600 K": [0.49, 0.49, 0.49, null], "900 K": [0.49, 0.49, 0.5, null]}, "highest_power_factor_over_relaxation_time_1e10_W_per_m_K2_s": {"300 K": 2.9, "600 K": 8.1, "900 K": 15}, "doping_at_that_power_factor_per_cm3": {"300 K": 3e+19, "600 K": 9e+19, "900 K": 2e+20}, "seebeck_coefficient_at_that_power_factor_microvolt_per_K": {"300 K": -129, "600 K": -131, "900 K": -132}, "gap_of_these_bands_eV": 6.97}, "ground_state": {"method": "r²SCAN", "program": "dft", "energy_above_hull_meV_per_atom": 2, "magnetic_order": "none"}, "notes_on_the_results": {"notes": ["The bands are r²SCAN's, corrected by a fit to HSE06's own levels at 37 k-points. Near the edges the fit misses a point that is left out of it by about 1 meV, on average.", "The bands have a gap of 6.97 eV, against a gap of 5.82 eV in r²SCAN with spin–orbit coupling.", "Within 0.3 eV of their bottom, the conduction bands have minima at Γ (one valley).", "The sums count the calculated bands' states within 1.2 eV of the band edges, with BoltzTraP2's limit on the Fermi function's argument (fd._FD_XMAX) set to 60. For the second set, our script finds the mean squared velocity at each energy in bins of 0.005 meV, on up to eight randomly shifted k-meshes.", "BoltzTraP2 interpolated the bands from 438 k-points that symmetry leaves distinct, and misses further points near the edges by about 1 meV. The crystal's lattice planes lie up to 10.3 Å apart, so each k-point near a band edge was put on a line of 12 across the zone, at right angles to those planes. As a check, the sums were repeated with lines of half as many, and with a Fourier series that is smoother from one line to the next, each time with other random shifts. That changes the given tables of Seebeck coefficients and conductivities by 5% or less, with a coefficient's size taken as at least 86 μV/K and at most 500. Any that it changes by over 5%, or doesn't give, is null, as is an axis's coefficient wherever its conductivity is. So is any mass or power factor that rests on one, or itself changes by over 10%, or whose best doping isn't settled.", "A Seebeck coefficient is also null where the Fermi level would lie over 0.5 eV beyond the gap, which wasn't calculated."]}, "run_times": {"this_property": ["r²SCAN+SOC single point with band energies, 6 runs (32 atoms, 36 k-points): from 20 s (bands at 7 k-points) to 52 s (bands at 56 k-points) on 16 vCPUs (AMD EPYC), summing to 3.8 min.", "Gaussian-process model of a hybrid's correction to the bands, 3 runs: 2 s each on 4 vCPUs (AMD EPYC), summing to 6 s.", "HSE06+SOC single point with band energies, 4 runs (32 atoms, 12 k-points, light settings): from 68 s (bands at 6 k-points) to 96 s (bands at 9 k-points) on 32 vCPUs (AMD EPYC), summing to 5.5 min.", "r²SCAN+SOC single point with band energies, 4 runs (32 atoms, 36 k-points, bands at 71 k-points): 1.8 to 4.2 min each on 16 vCPUs (Intel Xeon), summing to 10 min.", "BoltzTraP2, band interpolation and Boltzmann transport, 3 runs (32 atoms, 17 bands): from 25 s to 31 s (both of those: 438 irreducible k-points) on 4 vCPUs (AMD EPYC), summing to 84 s.", "BoltzTraP2, band interpolation and search for valleys (32 atoms, 17 bands, 160 irreducible k-points): 4 s on 4 vCPUs (AMD EPYC).", "Together these used 6.8 vCPU-hours."]}}